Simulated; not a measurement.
{"formula": "Ba2Pt4Zn3Ga", "space_group": "P-4m2", "property": "Bader charges", "method": {"name": "r²SCAN, with Bader's analysis of the density", "program": "our DFT code", "known_error": "In our tests on over 100 crystals, our DFT code's and VASP's mean charges of an element differed by 0.01 e in the median, and by about 0.3 e at most, in perchlorates, where our DFT code's match a calculation with all the electrons."}, "notes": ["Sites are numbered by element in the order of the structure's list, and are given only where an element's atoms differ by 0.05 e or more.", "A Bader charge is not an oxidation state: in a salt it's usually smaller, and in an alloy it also counts how the atoms share the space.", "Our own script averages the atoms' charges, and gives any maximum of the density on a bond between two like atoms of a non-metal or metalloid to those atoms.", "Electrons between the atoms, as in an electride, count as an atom's unless the density has a maximum there.", "The values leave out spin–orbit coupling."], "values": {"mean_charges_e": {"Ba": 1.31, "Pt": -1.06, "Zn": 0.38, "Ga": 0.49}, "charges_of_unlike_sites_e": {"Pt1": -0.83, "Pt2": -0.83, "Pt3": -1.29}, "mean_basin_volumes_Å3": {"Ba": 23.9, "Pt": 25.4, "Zn": 14.1, "Ga": 15.3}}, "structure": {"cell": {"a": 4.433, "c": 10.526}, "sites": [["Ba", "2g", 0, 0.5, 0.2427], ["Pt", "1a", 0, 0, 0], ["Pt", "1b", 0.5, 0.5, 0], ["Pt", "2g", 0, 0.5, 0.6236], ["Zn", "1c", 0.5, 0.5, 0.5], ["Zn", "2g", 0, 0.5, 0.8738], ["Ga", "1d", 0, 0, 0.5]], "relaxed_in": "r²SCAN", "starting_structure": "a calculated one from the Alexandria database"}, "ground_state": {"method": "r²SCAN", "program": "our DFT code", "energy_above_hull_meV_per_atom": 45, "magnetic_order": "none"}, "run_times": {"this_property": ["Our DFT code, r²SCAN single point with Bader charges (10 atoms, 432 k-points): 60 s on 4 vCPUs (Intel Xeon)."]}}